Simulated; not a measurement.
{"formula": "Na2S", "space_group": "Fm-3m", "property": "point defect", "of": {"defect": "F on S's site"}, "method": {"name": "HSE06 supercell at one k-point, with the atoms held where r²SCAN left them after a search in PBEsol, and corrected for its size", "program": "VASP 6.6.1, with our DFT code for the band gap and the permittivities, and pydefect 0.10.1 for the correction"}, "notes": ["Charges from +1 to −1 were calculated, in a supercell of 48 atoms whose images lie 11.3 Å apart. There, at one mean-value k-point, away from Γ, VASP relaxed twelve defect structures with PBEsol, and then, with r²SCAN, the best at each charge that the defect held. A relaxation stops, often at its first step in the second functional, once it is predicted to gain under 4 meV more in the first or 8 meV in the second, and that gain is counted. One that runs out of steps may have up to 50 meV left. The size correction (after Kumagai and Oba) uses a static permittivity of 6.2.", "Only the nearest neighbours are listed, so longer bonds may be left out.", "The remaining notes are on the crystal's structure and ground state.", "The gap in r²SCAN is typically 20 to 30% too narrow, by our tests."], "caution": "Some of these results are doubtful; see the notes after them.", "structure": {"cell": {"a": 6.509}, "sites": [["Na", "8c", 0.25, 0.25, 0.25], ["S", "4a", 0, 0, 0]], "relaxed_in": "r²SCAN", "starting_structure": "a measured one from the Crystallography Open Database"}, "values": {"host_band_gap_eV": 3.53, "stable_charges": [1, 0], "transition_levels": [{"charges": "+1/0", "above_valence_band_eV": 2.99, "below_conduction_band_eV": 0.54}]}, "ground_state": {"method": "r²SCAN", "program": "our DFT code", "energy_above_hull_meV_per_atom": 0, "magnetic_order": "none"}, "notes_on_the_results": {"notes": ["VASP then ran HSE06 on three of the defect's structures and on the perfect cell, with the atoms held. Those are the states that were stable in r²SCAN or might become so, and the hybrid hasn't tested any other charge. The valence-band top is the perfect cell's highest level, moved by r²SCAN's step from its k-point to the true top, and the gap of 3.5 eV is HSE06's by our DFT code.", "As the Fermi level rises through the gap, the defect's charge goes from +1 to 0. (+1/0) lies 2.99 eV above the valence-band top and 0.54 eV below the conduction-band bottom. No negative state was found to be stable in the gap (though the crossing (0/−1) lies only 0.08 eV inside the conduction band).", "Counting from the valence-band top, the study from r²SCAN's energies, in the same gap, has (+1/0) at 2.93 eV.", "At a charge of +1, it has 4 Na at 2.32 Å, where S had 8 Na at 2.82 Å (of which 4 Na are now 3.75 to 3.78 Å away), and lies 0.9 Å off the site. At a charge of 0, with one unpaired electron, it has 4 Na at 2.23 Å, where S had 8 Na at 2.82 Å (of which 4 Na are now 3.93 Å away), and lies 1.4 Å off the site.", "HSE06 often makes so wide a gap too narrow, by a few tenths of an eV or, in the widest, by over 2 eV, so levels may lie further from one edge or both than is given, and one just inside the true gap may be missed.", "The remaining notes are on the crystal's structure and ground state.", "Learned potentials relaxed some other structures of this formula and put them higher, and DFT didn't calculate them, so one may still be lower."], "on_the_method": {"known_error": "Twenty donors' levels were 0.13 eV from measured ones on average, but the eight deeper than 0.1 eV were 0.3 off and the worst 1.2."}}, "run_times": {"this_property": ["Our DFT code, r²SCAN single point (3 atoms, 5×5×5 k-mesh): 5 s on 4 vCPUs (AMD EPYC).", "Our DFT code, HSE06 single point with band energies (3 atoms, 4×4×4 k-mesh, bands at 1 k-point): 8 s on 16 vCPUs (AMD EPYC).", "Our DFT code, r²SCAN single point with band energies (3 atoms, 7×7×7 k-mesh, bands at 4 k-points): 5 s on 4 vCPUs (AMD EPYC).", "Our DFT code, r²SCAN DFPT Γ-point phonons, permittivity and Born charges with their ground state (3 atoms, 5×5×5 k-mesh, further k-points of its own for the field's response): 16 s on 4 vCPUs (Intel Xeon).", "pydefect, finite-size charge corrections, 13 runs: 2 to 4 s each on 4 vCPUs, summing to 39 s.", "Its runs, timed or not, include those on the perfect crystal, and the semilocal search for the defect's structures."]}}